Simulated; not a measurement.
{"formula": "Li4Ba3Sb4", "space_group": "Immm", "property": "Seebeck coefficient against doping and temperature", "of": {"carriers": "electrons"}, "method": {"name": "Boltzmann equation at a constant relaxation time, on r²SCAN's bands with spin–orbit coupling and without rVV10", "program": "The DFT code and BoltzTraP2 26.3.1", "known_error": "In our tests on six undoped semimetals at 300 K, it had the wrong sign in four, and missed the measured coefficients by 9 to 177 μV/K. In later tests with the DFT code on ScAs and WSi₂, whose bands overlap by over 1 eV, it had the right signs, and missed their small coefficients by up to 7 μV/K. Our only test on a doped crystal whose bands overlap by over 0.1 eV in r²SCAN was Cu₃SbSe₄, which is really a semiconductor, and there it missed measured coefficients by up to 340 μV/K. Our checks add no k-points between the lines that a note describes, so a value can occasionally be off by several times what they show, above all where many bands cross near an edge, as in a supercell."}, "notes": ["Each mass is that of one parabolic band with as many electrons and the same conductivity or Seebeck coefficient. Those are of the electrons alone, and count the undoped crystal's own among them.", "While one sign of carrier conducts, the coefficient depends on how the relaxation time changes with energy, and not on its length. The second set of values has scattering in proportion to the density of states, which in doped crystals missed measurements by more, nearly always falling short, and sometimes had the wrong sign. Among undoped semimetals it had the measured sign in CoSi, NbP, NbAs, TaAs and ScAs, but on r²SCAN's bands not in Fe₂VAl.", "Doping only moves the Fermi level in the static crystal's bands, which is crude at 10²¹ per cm³. Phonon drag and polarons are left out, and whether the crystal can be so doped or so heated isn't calculated."], "caution": "Some of these results are doubtful; see the notes after them.", "values": {"net_doping_per_cm3": [1e+18, 1e+19, 1e+20, 1e+21], "seebeck_coefficient_microvolt_per_K": {"300 K": [2, -1, -31, -11], "600 K": [3, 0, -30, -22], "900 K": [-3, -5, -28, -33]}, "seebeck_coefficient_with_scattering_by_density_of_states_microvolt_per_K": {"300 K": [-32, -36, -62, -6], "600 K": [-55, -57, -71, -13], "900 K": [-67, -68, -76, -18]}, "seebeck_coefficient_by_axis_microvolt_per_K": {"a": {"300 K": [59, 56, 14, -12], "600 K": [79, 77, 39, -25], "900 K": [82, 79, 52, -37]}, "b": {"300 K": [-35, -37, -50, -11], "600 K": [-49, -51, -65, -21], "900 K": [-62, -63, -72, -32]}, "c": {"300 K": [171, 176, 235, -33], "600 K": [203, 206, 247, -69], "900 K": [212, 214, 242, -82]}}, "conductivity_over_relaxation_time_1e18_per_ohm_m_s": {"300 K": [11, 11, 12, 55], "600 K": [15, 15, 15, 55], "900 K": [19, 19, 20, 54]}, "conductivity_over_relaxation_time_by_axis_1e18_per_ohm_m_s": {"a": {"300 K": [9.0, 8.8, 7.6, 32], "600 K": [13, 13, 11, 32], "900 K": [17, 17, 15, 32]}, "b": {"300 K": [21, 22, 27, 130], "600 K": [29, 29, 34, 130], "900 K": [37, 37, 42, 130]}, "c": {"300 K": [1.6, 1.5, 0.61, 0.12], "600 K": [2.6, 2.4, 1.5, 0.13], "900 K": [3.4, 3.3, 2.3, 0.16]}}, "undoped_seebeck_coefficient_microvolt_per_K": {"300 K": 3, "600 K": 3, "900 K": -3}, "undoped_seebeck_coefficient_with_scattering_by_density_of_states_microvolt_per_K": {"300 K": -31, "600 K": -54, "900 K": -67}, "undoped_seebeck_coefficient_by_axis_microvolt_per_K": {"a": {"300 K": 59, "600 K": 80, "900 K": 82}, "b": {"300 K": -35, "600 K": -49, "900 K": -61}, "c": {"300 K": 171, "600 K": 202, "900 K": 211}}, "undoped_conductivity_over_relaxation_time_1e18_per_ohm_m_s": {"300 K": 11, "600 K": 15, "900 K": 19}, "undoped_conductivity_over_relaxation_time_by_axis_1e18_per_ohm_m_s": {"a": {"300 K": 9.1, "600 K": 13, "900 K": 17}, "b": {"300 K": 21, "600 K": 29, "900 K": 37}, "c": {"300 K": 1.6, "600 K": 2.6, "900 K": 3.4}}, "undoped_carriers_of_each_sign_per_cm3": {"300 K": 7.2e+19, "600 K": 1.1e+20, "900 K": 1.6e+20}, "fermi_level_above_the_conduction_band_bottom_eV": {"300 K": [0.04, 0.04, 0.07, 0.52], "600 K": [0.05, 0.05, 0.08, 0.52], "900 K": [0.06, 0.06, 0.1, 0.52]}, "conductivity_mass_in_electron_masses": {"300 K": [0.38, 0.38, 0.39, 0.51], "600 K": [0.4, 0.4, 0.4, 0.52], "900 K": [0.41, 0.42, 0.42, 0.52]}, "seebeck_mass_in_electron_masses": {"300 K": [0.86, 0.85, 0.77, 0.36], "600 K": [0.71, 0.71, 0.67, 0.37], "900 K": [0.62, 0.62, 0.6, 0.37]}, "highest_power_factor_over_relaxation_time_1e10_W_per_m_K2_s": {"300 K": 3.0, "600 K": 7.2, "900 K": 11}, "doping_at_that_power_factor_per_cm3": {"300 K": 3e+20, "600 K": 4e+20, "900 K": 5e+20}, "seebeck_coefficient_at_that_power_factor_microvolt_per_K": {"300 K": -41, "600 K": -54, "900 K": -58}, "overlap_of_these_bands_eV": 0.11}, "structure": {"cell": {"a": 5.006, "b": 7.627, "c": 16.466}, "sites": [["Li", "8l", 0, 0.3065, 0.3246], ["Ba", "2a", 0, 0, 0], ["Ba", "4j", 0.5, 0, 0.3677], ["Sb", "4h", 0, 0.1854, 0.5], ["Sb", "4i", 0, 0, 0.2131]], "relaxed_in": "r²SCAN+rVV10", "starting_structure": "a calculated one from the Materials Project"}, "ground_state": {"method": "r²SCAN+rVV10", "program": "dft", "energy_above_hull_meV_per_atom": 0, "magnetic_order": "none"}, "notes_on_the_results": {"notes": ["The undoped crystal's own electrons and holes change the coefficient by 10 μV/K or more up to 10²⁰ per cm³ at 300 K, up to 10²⁰ at 600 K and up to 10²⁰ at 900 K, and the second set's often at heavier doping and lower temperature too. Those values, of which some even have their sign reversed, hang on the overlap, and on giving electrons and holes the same relaxation time. r²SCAN can close a real gap. HSE06 gives these bands a gap of 0.02 eV.", "The bands have an overlap of 0.11 eV, against an overlap of 0.12 eV without spin–orbit coupling. A narrow gap or an overlap can change much with the method, and these results with it.", "Within 0.3 eV of their bottom, the conduction bands have minima at the zone-boundary point k = (0, 0.5, 0.5) (one valley). Here k is in the reciprocal axes of the conventional cell. Valleys with a barrier of under 15 meV between them count as one. Where two bands cross, the interpolation can make the crossing look like a valley.", "The sums count the calculated bands' states within 1.2 eV of the band edges, with BoltzTraP2's limit on the Fermi function's argument (fd._FD_XMAX) set to 60. For the second set, our script finds the mean squared velocity at each energy in bins of 0.005 meV, on up to eight randomly shifted k-meshes.", "BoltzTraP2 interpolated the bands from 512 k-points that symmetry leaves distinct, and misses further points near the edges by about 1 meV. The crystal's lattice planes lie up to 8.2 Å apart, so each k-point near a band edge was put on a line of 12 across the zone, at right angles to those planes. As a check, the sums were repeated with lines of half as many, and with a Fourier series that is smoother from one line to the next, and on a coarser mesh of the interpolated bands, each time with other random shifts. That changes the given tables of Seebeck coefficients and conductivities by 2% or less, with a coefficient's size taken as at least 86 μV/K and at most 500.", "If the real crystal has a gap, even HSE06 may leave it too narrow or closed, since the structure was relaxed without one, which can move the bonds that set it.", "The undoped values hang on the overlap, and the coefficient above all on the assumption that electrons and holes have the same relaxation time. At 300 and 600 K the two sets disagree even in its sign, so the bands alone don't settle it.", "The values without an axis are for grains of all orientations side by side. It can conduct under 5% as well along c as it does at best, so the coefficient there is of little use, and a few carriers of the other sign can set it.", "The highest power factor is sought among the dopings of 10¹⁷ to 10²¹ per cm³ that give the coefficient the carriers' own sign, and leave the Fermi level within 0.5 eV of the overlap. At 300, 600 and 900 K its coefficient is under 100 μV/K in size, so the carriers' own conduction of heat would leave a poor thermoelectric.", "The remaining notes are on the crystal's structure and ground state.", "The ground state's bands, in r²SCAN+rVV10, touch or overlap only slightly, and that functional can close a real gap."]}, "run_times": {"this_property": ["r²SCAN single point, 2 runs (11 atoms): 5 s (36 k-points) and 9 s (135 k-points) on 4 vCPUs (AMD EPYC).", "r²SCAN single point (11 atoms, 320 k-points): 16 s on 16 vCPUs (Intel Xeon).", "r²SCAN single point with band energies, 2 runs (11 atoms, 135 k-points): 15 s (bands at 136 k-points) and 15 s (bands at 408 k-points) on 16 vCPUs (Intel Xeon).", "r²SCAN single point with band energies (11 atoms, 135 k-points, bands at 11 k-points): 9 s on 4 vCPUs (AMD EPYC).", "r²SCAN+SOC single point with band energies, 3 runs (11 atoms, 200 k-points): from 23 s (bands at 30 k-points) to 2.0 min (bands at 250 k-points) on 16 vCPUs (Intel Xeon), summing to 3.3 min.", "r²SCAN+SOC single point with band energies (11 atoms, 200 k-points, bands at 162 k-points): 49 s on 16 vCPUs (Intel Xeon).", "BoltzTraP2, band interpolation and Boltzmann transport, 4 runs (11 atoms, 7 bands): from 6 s to 20 s (both of those: 512 irreducible k-points) on 4 vCPUs (AMD EPYC), summing to 43 s.", "BoltzTraP2, band interpolation and search for valleys (11 atoms, 7 bands, 356 irreducible k-points): 2 s on 4 vCPUs (AMD EPYC).", "Together these used 83 vCPU-minutes."]}}